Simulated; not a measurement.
{"formula": "Ca5Ni2", "space_group": "C2/c", "property": "electric field gradients and quadrupole couplings", "method": {"name": "r²SCAN", "program": "our DFT code", "known_error": "In our tests on 74 crystals, 83 quadrupole couplings of various elements lay typically 10% from the measured ones, and within 25% four times in five, though small ones can be far off."}, "notes": ["The gradients are for atoms at rest. Vzz is the tensor's principal value of largest size. A coupling is the size of eQVzz/h, for the isotope's tabulated quadrupole moment Q (Stone, IAEA, INDC(NDS)-0833, 2021). A site's number counts its element's sites in the structure's order.", "The gradient at Ni is less sure than the known error says. In our repeats of gradients over 0.3 × 10²¹ V/m² that passed our other checks, our DFT code's and VASP's sizes differed by over a quarter at 17 of 48 sites of Ni and 12 of 44 of Ir, against 4% of all others."], "caution": "Some of these results are doubtful; see the notes after them.", "structure": {"cell": {"a": 16.418, "b": 6.596, "c": 7.478, "beta": 97.11}, "sites": [["Ca", "4e", 0, 0.0697, 0.25], ["Ca", "8f", 0.0921, 0.4005, 0.9145], ["Ca", "8f", 0.2144, 0.0799, 0.3205], ["Ni", "8f", 0.1125, 0.2116, 0.5842]], "relaxed_in": "r²SCAN", "starting_structure": "a calculated one from the Open Quantum Materials Database"}, "values": {"sites": {"Ca1": {"Vzz_1e21_V_per_m2": -1.17, "asymmetry": 0.24, "Vzz_axis": "at 69° to its shortest bond (to Ni)", "isotope": "43Ca", "quadrupole_coupling_size_MHz": 1.16, "highest_NQR_line_MHz": 0.246}, "Ca2": {"Vzz_1e21_V_per_m2": -1.93, "asymmetry": 0.53, "Vzz_axis": "at 16° to its shortest bond (to Ni)", "isotope": "43Ca", "quadrupole_coupling_size_MHz": 1.91, "highest_NQR_line_MHz": 0.397}, "Ca3": {"Vzz_1e21_V_per_m2": 1.94, "asymmetry": 0.66, "Vzz_axis": "at 84° to its shortest bond (to Ni)", "isotope": "43Ca", "quadrupole_coupling_size_MHz": 1.91, "highest_NQR_line_MHz": 0.391}, "Ni": {"Vzz_1e21_V_per_m2": -1.94, "asymmetry": 0.73, "isotope": "61Ni", "quadrupole_coupling_size_MHz": 7.59, "highest_NQR_line_MHz": 4.12}}}, "ground_state": {"method": "r²SCAN", "program": "our DFT code", "energy_above_hull_meV_per_atom": 59, "magnetic_order": "none"}, "notes_on_the_results": {"notes": ["At Ni, a coarser mesh of k-points may change the gradient by up to a quarter, or by 0.04 × 10²¹ V/m² where it is small."]}, "run_times": {"this_property": ["Our DFT code, r²SCAN single point with electric field gradients, 2 runs (14 atoms): 17 s (240 k-points) and 29 s (480 k-points) on 16 vCPUs (AMD EPYC)."]}}